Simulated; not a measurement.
{"film": "amorphous In–Ga–Zn oxide (In:Ga:Zn = 1:3:2)", "defect": "an oxygen vacancy", "method": "Plane-wave PAW DFT in VASP 6.6.1, with the potentials In_d, Ga_d_GW, Zn, O and H, at 450 eV, in a periodic amorphous cell of about 72 metal atoms, made self-consistent at the one k-point (¼, ¼, ¼). Each run begins with a rough one in PBEsol, which in a charged cell gives a BRMIX warning, as it starts from neutral atoms. Every run is a single point at a structure that r²SCAN relaxed in our DFT code, in a cell that a learned potential had quenched. A defect's structure is a minimum from a search about one site. It needn't be the lowest there, nor its charge the stable one. The cell has one defect for about 100 O, and a uniform background cancels any charge. Its O are matched to the perfect film's by the least movement, which also names any vacant site, and a distance from the defect is from the nearest of that site and its H. r²SCAN and LAK are meta-GGAs, and HSE06 is a screened hybrid. A quadrupole coupling, as NMR sees it, is C_Q = eQV_zz/h, where V_zz is the largest principal value in size of the electric field gradient at the nucleus, with the atoms at rest and no spin. η is that tensor's asymmetry, from 0 to 1, and near 1 the sign of C_Q means little. Q is 2.85783 for ²H, −25.58 for ¹⁷O, 772 for ¹¹⁵In, 107 for ⁷¹Ga and 122 for ⁶⁷Zn, in mb (Pyykkö, Mol. Phys. 116, 1328, 2018), the last good to 8%. The cores are frozen, so their polarisation is left out. The atoms described are any H, any hydroxyl's O, the nearest metal to any H on metal and, where electrons are trapped, the nearby metal or pair of metals whose spheres gain most s electrons in r²SCAN. Beside an H, those must also match the metals that hold the electrons in our DFT code. If that leaves no O or no metal, the most changed one is added, which is that within 4 Å whose 1s level the defect moves most, up or down. In, Ga and Zn count as bonded to O within 2.65, 2.35 and 2.5 Å, and to H within 2.45, 2.2 and 2.25, and H to O within 1.3.", "film's_making": "The film is modelled by 8 cubic, periodic and stoichiometric cells of 168 atoms, with no surface and no hydrogen of their own. A learned potential cooled each from a melt, at 10 K/ps from 1,900 to 700 K, at no pressure. r²SCAN relaxed the cells to zero pressure, though a cube keeps a shear stress of about 1 GPa, and aged them: it put a vacancy (neutral, and +2) or a proton at each O, or a hydride beside each metal atom, relaxed, undid that and relaxed again, and kept any form that was over 0.04 eV lower with no O–O or metal–metal bond. A wider search can still find lower ones. A sputtered or ALD film isn't made so, and its structure may differ.", "known_errors": "Against PySCF's r²SCAN with all electrons in 11 small molecules, the gradients at In, Ga and Zn were on average 10 to 12% too small with the usual potentials, and 2 to 4% with semicore ones, which free the next s and p shells. With either they were about 4% too small at O, and 3% too large at H. In four cells of amorphous InGaZnO₄, semicore potentials raised In's by 10%, Ga's by 9% and Zn's by 4%. No value here is corrected for that. In five defects' cells with the usual potentials, a cutoff of 600 eV or four k-points moved an element's in r²SCAN by under 1% on average. No larger cell was tried, and no second code has repeated a film.", "lab_check": "Against seven measured couplings of Zn, Ga and O in crystalline oxides and hydroxides, r²SCAN's median miss was 20%, which misses our bar of 15%, LAK's 20% and HSE06's 18%. r²SCAN's were 20 to 26% too small at three Ga, 43% at the one Zn, and up to 17% too large at three O. With semicore potentials, which we tried afterwards, its median miss was 18%. We found none at In or H, or in a film.", "series": "Quadrupole couplings: oxygen vacancies in amorphous In–Ga–Zn oxide (In:Ga:Zn = 1:3:2)", "cell": {"name": "cell 7, site 104", "atoms_with_no_defect": "In12 Ga36 Zn24 O96", "side_Å": 12.93, "film's_density_g/cm³": 5.48}, "charge": "0", "metals_about_the_vacant_site_in_the_perfect_film": "Ga2Zn", "atoms_within_4_Å_of_the_defect_or_described_below,_by_their_numbers_in_this_cell,_xyz_in_Å": "the vacant site: 0.00 0.00 0.00; Ga 32: 1.45 -0.73 0.48; Ga 37: 0.82 0.82 -1.23; O 91: 1.85 0.05 2.07; O 76: -0.49 1.89 -2.00; Zn 56: -2.53 -0.34 1.18; O 72: 1.13 -2.56 0.68; O 161: -2.96 0.61 -0.41; O 103: -1.63 0.77 2.50; O 166: 1.40 -0.05 -2.80; O 121: 2.33 1.93 -0.85; Ga 13: -2.20 2.05 -1.22; Ga 42: -1.05 2.42 1.90; O 137: 3.21 -0.71 -0.33; O 108: 0.72 2.81 2.07; O 128: -1.73 3.11 0.27; O 116: -2.67 -2.18 1.48; Zn 66: 2.42 1.98 2.09; Ga 43: 0.66 -3.64 -0.76; Zn 53: 2.72 -1.30 -2.30; O 96: -1.15 -3.59 -0.85", "nuclei": [{"nucleus": "¹⁷O of atom 161", "is": "the most changed O within 4 Å", "neighbours_(and_how_many_O_each_metal_has)": "Ga at 1.82 Å (4 O), Zn at 1.90 Å (4 O), In at 2.18 Å (5 O)", "from_the_defect_Å": 3.05, "in_the_perfect_film": "Ga at 1.83 Å (4 O), Zn at 1.97 Å (4 O), In at 2.08 Å (4 O)", "moved_from_there_Å": 0.18, "in_the_perfect_film_in_r²SCAN": {"C_Q_MHz": 4.98, "η": 0.46}, "C_Q_MHz": {"r²SCAN": 5.05, "LAK": 4.66, "HSE06": 5.25}, "η": {"r²SCAN": 0.65, "LAK": 0.66, "HSE06": 0.66}}, {"nucleus": "⁷¹Ga of atom 37", "is": "a metal with a share of the trapped electrons", "neighbours": "O at 1.87, 1.88 and 1.92 Å; nearest metal Ga at 2.39 Å", "from_the_defect_Å": 1.69, "in_the_perfect_film": "O at 1.84, 1.84, 1.84 and 1.85 Å; nearest metal Ga at 2.85 Å", "moved_from_there_Å": 0.19, "s_electrons_gained_in_r²SCAN": 0.1, "in_the_perfect_film_in_r²SCAN": {"C_Q_MHz": 9.0, "η": 0.36}, "C_Q_MHz": {"r²SCAN": -22.0, "LAK": -23.1, "HSE06": -23.2}, "η": {"r²SCAN": 0.07, "LAK": 0.06, "HSE06": 0.06}}, {"nucleus": "⁷¹Ga of atom 32", "is": "a metal with a share of the trapped electrons", "neighbours": "O at 1.83, 1.86 and 1.94 Å; nearest metal Ga at 2.39 Å", "from_the_defect_Å": 1.69, "in_the_perfect_film": "O at 1.80, 1.83, 1.84 and 1.85 Å; nearest metal Ga at 2.85 Å", "moved_from_there_Å": 0.3, "s_electrons_gained_in_r²SCAN": 0.08, "in_the_perfect_film_in_r²SCAN": {"C_Q_MHz": -9.0, "η": 0.66}, "C_Q_MHz": {"r²SCAN": 17.6, "LAK": 18.4, "HSE06": 18.7}, "η": {"r²SCAN": 0.94, "LAK": 0.98, "HSE06": 0.94}}], "other_atoms_within_4_Å": {"columns": "the atom (and its neighbours), its distance from the defect in Å, C_Q in MHz in the perfect film in r²SCAN, the same here in r²SCAN, LAK and HSE06, and η here in r²SCAN", "rows": ["O 91 (InGaZn) 2.78 5.37 5.25 4.78 5.47 0.45", "O 76 (Ga3) 2.80 5.54 5.80 5.34 6.04 0.28", "Zn 56 (4 O) 2.81 -15.4 35.6 36.1 36.1 0.48", "O 72 (Ga2Zn) 2.87 5.12 5.20 4.82 5.42 0.38", "O 103 (Ga2Zn) 3.08 4.99 5.37 4.96 5.55 0.66", "O 166 (Ga2Zn) 3.13 4.96 4.76 4.37 5.00 0.29", "O 121 (Ga3) 3.14 5.10 4.99 4.63 5.19 0.19", "Ga 13 (4 O) 3.24 17.1 19.4 19.2 20.2 0.71", "Ga 42 (4 O) 3.25 10.5 -7.7 -7.7 -8.1 0.93", "O 137 (InGa2Zn, was Ga2Zn) 3.31 4.09 -3.15 -3.05 -3.22 0.66", "O 108 (InGaZn) 3.56 4.69 4.75 4.39 4.96 0.73", "O 128 (Ga3) 3.57 6.26 6.37 5.91 6.58 0.13", "O 116 (GaZn2) 3.75 5.26 5.07 4.60 5.27 0.39", "Zn 66 (4 O) 3.76 -21.3 -21.1 -21.2 -21.8 0.45", "Ga 43 (4 O) 3.77 -6.9 -7.1 -6.8 -7.4 0.73", "Zn 53 (4 O) 3.79 -28.5 -35.7 -36.0 -37.1 0.09", "O 96 (Ga2Zn) 3.86 3.94 4.04 3.72 4.17 0.32"]}, "run_times": ["r²SCAN ground state, with core levels and field gradients, in VASP, 2 runs (167 to 168 atoms): 725 to 778 s each on 16 vCPUs (AMD EPYC, Intel Xeon).", "LAK ground state, with core levels and field gradients, in VASP (167 atoms): 773 s on 16 vCPUs (Intel Xeon).", "HSE06 ground state, with core levels and field gradients, in VASP (167 atoms): 3,667 s on 16 vCPUs (Intel Xeon)."]}